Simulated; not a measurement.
{"formula": "SrIr2B2", "space_group": "Fddd", "property": "orbital make-up of the electronic states", "method": {"name": "r²SCAN, with Löwdin's projections of the states", "program": "our DFT code", "known_error": "In our tests on 61 crystals, our DFT code and VASP agreed within 0.05 eV on a centre and 1 point on a share nine times in ten, but another choice of orbitals often changes a share by 10 to 60% of itself, and typically moves a centre by 0.1 eV, or by 0.3 for an early metal's d and 0.7 for a metal's p."}, "notes": ["Our DFT code projects the states on free atoms' orbitals, made orthogonal by Löwdin's method, and our own script averages over energy, so counts and shares are approximate.", "A shell's centre is the mean energy of the middle 80% of its filled states, over all its element's atoms, and its marks are the means around their 10% and 90% points. Its count includes its share of the bonds, so a formally empty shell has one too.", "Energies are from the Fermi level, and states are counted down to −12 eV, or −17 for B 2p. A shell may have gaps between its marks, so its centre is a mean and needn't be a level. Weight in a distant band can pull a mark far out, and the centre too.", "Densities of states are of both spins, and are converged to about 5%, except beside narrow peaks and in dips. Those at the Fermi level are averaged over about 0.1 eV, so beside a steep edge they take in its tail.", "The rest of the states lies in shells that aren't named, such as most elements' outer s, or in no orbital, as between the atoms. Most metals' empty p shells aren't projected on, so their neighbours' counts and shares take in part of that weight.", "The empty d shell of Sr is projected on for the shares, and not for the counts.", "The d shell of Sr is wide enough to take in part of the neighbours' states, so its weight at the Fermi level can be too high.", "These states are calculated without spin–orbit coupling, which would split Ir 5d."], "structure": {"origin_choice": 2, "cell": {"a": 6.064, "b": 9.419, "c": 10.707}, "sites": [["Sr", "8a", 0.125, 0.125, 0.125], ["Ir", "16g", 0.125, 0.125, 0.4941], ["B", "16f", 0.125, 0.4511, 0.125]], "relaxed_in": "r²SCAN", "starting_structure": "a measured one from the Crystallography Open Database"}, "values": {"filled_shells": {"Ir 5d": {"electrons_per_atom": 7.9, "centre_eV": -3.7, "lower_mark_eV": -6.8, "upper_mark_eV": -1.7}, "B 2p": {"electrons_per_atom": 2.6, "centre_eV": -4.15, "lower_mark_eV": -6.6, "upper_mark_eV": -1.2}}, "states_at_the_fermi_level_per_eV_per_atom": 0.17, "mean_states_per_eV_per_atom_in_ranges_from_the_fermi_level": {"−1.5 to 0 eV": 0.27, "−0.3 to 0 eV": 0.19, "0 to 0.3 eV": 0.13, "0 to 1.5 eV": 0.26}, "shares_at_the_fermi_level_percent": {"Ir 5d": 40, "B 2p": 29, "Sr 4d": 17, "the rest": 13}, "states_at_the_fermi_level_per_eV_per_atom_of_its_element": {"Sr 4d": 0.14, "Ir 5d": 0.17, "B 2p": 0.12}}, "ground_state": {"method": "r²SCAN", "program": "our DFT code", "energy_above_hull_meV_per_atom": 0, "magnetic_order": "none"}, "notes_on_the_results": {"notes": ["Within 1.5 eV of the Fermi level the density of states, per eV and atom and averaged over about 0.1 eV, is highest (0.48) at the upper end of that range. Within 1.5 eV of the Fermi level it is lowest (0.11) at +0.20 eV."]}, "run_times": {"this_property": ["Our DFT code, r²SCAN single point with density of states, 2 runs (10 atoms, 8×8×8 k-mesh, 14×14×14 k-mesh for the density of states): 29 to 35 s each on 16 vCPUs.", "Of these, the runs added for the analysis of the shells used 7.7 vCPU-minutes.", "Of these, the runs added for the analysis of the Fermi level used 9.3 vCPU-minutes."]}}